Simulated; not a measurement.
{"formula": "TiTaVO6", "space_group": "P4_2nm", "property": "altermagnetism and spin splitting", "method": {"name": "r²SCAN+U (U = 1.4 eV on Ti and 1 eV on V)", "program": "dft", "known_error": "Its classing of a given order agreed with a second analysis for all 137 antiferromagnets in our tests, so it is as sure as the calculated order and structure."}, "notes": ["These values belong to the calculated collinear order, which may well not be the real one, and another order would have others.", "In the calculated order, spins are opposed in half of the V–V pairs at 4.65 Å and in half at 5.59 Å. The real crystal's pattern can be another.", "The values leave out spin–orbit coupling.", "The remaining notes are on the crystal's structure and ground state.", "In our tests on oxides, the gap in r²SCAN with a U missed measured ones by 0.5 eV on average, and was about as often too wide as too narrow.", "r²SCAN+U can choose the wrong magnetic order, or give one to a crystal that really has none."], "values": {"is_altermagnet": false, "largest_spin_moment_within_a_sphere_μB": 1.52, "best_other_order_less_best_altermagnet_meV_per_magnetic_atom": -2.9}, "structure": {"cell": {"a": 4.651, "c": 9.048}, "sites": [["Ti", "2a", 0, 0, 0], ["Ta", "2a", 0, 0, 0.3377], ["V", "2a", 0, 0, 0.6693], ["O", "4c", 0.1946, 0.1946, 0.1686], ["O", "4c", 0.1976, 0.1976, 0.84], ["O", "4c", 0.2012, 0.2012, 0.4989]], "relaxed_in": "r²SCAN+U (U = 1.4 eV on Ti and 1 eV on V)", "starting_structure": "a calculated one from the Alexandria database"}, "ground_state": {"method": "r²SCAN+U", "program": "dft", "energy_above_hull_meV_per_atom": 4, "magnetic_order": "antiferromagnetic"}, "notes_on_the_results": {"notes": ["It isn't an altermagnet, since a translation takes one spin's atoms to the other's, which makes the two spins' bands the same at every k-point. Of the orders that were searched, the best altermagnet lies 2.9 meV per V higher."]}}